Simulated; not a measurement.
{"formula": "C19H13BrO3S", "space_group": "P-1", "property": "doping limits", "method": {"name": "r²SCAN+rVV10 supercells of the charged native defects, at one k-point, corrected for their size, and set against HSE06's band edges", "program": "VASP 6.6.1, with our DFT code for the band edges and the permittivity, and pydefect 0.10.1 for the correction", "known_error": "Where two crystals' limits differed by 0.75 eV or more, the one with the lower value had reached the higher measured carrier density in 26 of 26 p-type pairs, mostly against three oxides, and 36 of 47 n-type ones, and in wide gaps the limits can be too hopeful by 0.7 eV or more."}, "notes": ["A limit is the Fermi level at which the first of these native defects costs nothing, and says nothing of whether a dopant dissolves or is shallow. The growth may be as rich in Br as the element is at 0 K, and isn't limited by the hot gas.", "The remaining notes are on the crystal's structure and ground state.", "In a crystal of molecules, the gap in r²SCAN+rVV10 was typically 35 to 45% narrower than by G₀W₀ in our tests."], "caution": "Some of these results are doubtful; see the notes after them.", "structure": {"cell": {"a": 6.767, "b": 10.85, "c": 11.089, "alpha": 109.08, "beta": 103.18, "gamma": 91.89}, "sites": [["C", "2i", 0.0184, 0.2287, 0.4026], ["C", "2i", 0.1022, 0.1244, 0.4335], ["C", "2i", 0.1275, 0.3526, 0.4481], ["C", "2i", 0.1948, 0.1844, 0.9051], ["C", "2i", 0.1905, 0.3677, 0.8227], ["C", "2i", 0.2157, 0.1342, 0.0056], ["C", "2i", 0.2141, 0.321, 0.9301], ["C", "2i", 0.2123, 0.4989, 0.8425], ["C", "2i", 0.2583, 0.221, 0.1365], ["C", "2i", 0.2572, 0.4096, 0.064], ["C", "2i", 0.2566, 0.5835, 0.973], ["C", "2i", 0.2795, 0.355, 0.1649], ["C", "2i", 0.2762, 0.5469, 0.0838], ["C", "2i", 0.3023, 0.1442, 0.5092], ["C", "2i", 0.3134, 0.6715, 0.1922], ["C", "2i", 0.3176, 0.7694, 0.1388], ["C", "2i", 0.3264, 0.3724, 0.5253], ["C", "2i", 0.3493, 0.9142, 0.1909], ["C", "2i", 0.4138, 0.2677, 0.554], ["H", "2i", 0.0165, 0.0281, 0.398], ["H", "2i", 0.062, 0.4322, 0.4211], ["H", "2i", 0.1632, 0.119, 0.8033], ["H", "2i", 0.1528, 0.2964, 0.7235], ["H", "2i", 0.1988, 0.0288, 0.9835], ["H", "2i", 0.1953, 0.5376, 0.7628], ["H", "2i", 0.2023, 0.9538, 0.1872], ["H", "2i", 0.2741, 0.1829, 0.2169], ["H", "2i", 0.3099, 0.4197, 0.2661], ["H", "2i", 0.37, 0.0618, 0.5292], ["H", "2i", 0.4128, 0.4686, 0.5603], ["H", "2i", 0.4265, 0.9481, 0.1293], ["H", "2i", 0.4397, 0.9528, 0.2924], ["O", "2i", 0.228, 0.602, 0.3802], ["O", "2i", 0.2526, 0.8382, 0.402], ["O", "2i", 0.2828, 0.7166, 0.0065], ["S", "2i", 0.3256, 0.7112, 0.3598], ["Br", "2i", 0.2482, 0.7976, 0.7089]], "relaxed_in": "r²SCAN+rVV10", "starting_structure": "a measured one from the Crystallography Open Database"}, "values": {"host_band_gap_eV": 3.52, "p_type_limit_above_valence_band_eV": null, "n_type_limit_below_conduction_band_eV": null, "growth_for_these_limits": "the one that needs the least gas"}, "ground_state": {"method": "r²SCAN+rVV10", "program": "our DFT code", "energy_above_hull_meV_per_atom": 237, "magnetic_order": "none"}, "notes_on_the_results": {"notes": ["The limits are from vacancies of C, H, O, S and Br; interstitial C, H, O, S and Br; the antisites C on H, C on O, C on S, C on Br, H on C, H on O, H on S, H on Br, O on C, O on H, O on S, O on Br, S on C, S on H, S on O, S on Br, Br on C, Br on H, Br on O and Br on S. Of the sites of C and H, only three each were calculated. Net charges are in brackets, with any spin. The elements' usual charges are no guide here, so each is taken with its electrons paired at growing charges of both signs, up to one that is too great for it, and beyond 4 only as far as its ions' full charges lead. Unpaired electrons are tried where one of those states has a level for them. A listed state needn't be the defect's stable one anywhere in the gap, and at a high charge may include carriers that the host traps beside it. A defect that rebuilds its bonds in a way that wasn't calculated may cost less, which would make a limit too hopeful. The supercell has 148 atoms, and its images lie 11.6 Å apart. There, at one mean-value k-point, away from Γ, VASP relaxed 528 defect structures with PBEsol, and then, with r²SCAN+rVV10, each defect's best at each charge that it held. A relaxation stops, often at its first step in the second functional, once it is predicted to gain under 4 meV more in the first or 8 meV in the second, and that gain is counted. One that runs out of steps may have up to 50 meV left. The size correction (after Kumagai and Oba) uses a static permittivity of 2.8 to 3.9 by axis.", "Aligned by the mean electrostatic potential, HSE06's valence-band top lies 0.29 eV below r²SCAN+rVV10's, and its conduction-band bottom 0.35 eV above r²SCAN+rVV10's, whose gap is 2.88 eV with the supercell's settings. HSE06 can make a gap this wide too narrow, and both limits too hopeful. In our tests the limits were up to 0.7 eV too hopeful in main-group oxides and nitrides, and the gaps fell shortest in salts, while those of titanates and a tantalate were about right. The chemical potentials are bounded by the crystal's competing phases, calculated in our DFT code with r²SCAN+rVV10 at 0 K, and by H₂ and O₂ at 1000 K and 1 bar, with free energies from CODATA and the NIST-JANAF tables. Any lower form of its own formula is ignored. These energies put the crystal 237 meV per atom above its competing phases of other formulas, so it is taken as level with them, which narrows the chemical potentials' range or fixes them. No growth is in equilibrium with so unstable a crystal. Its own atoms' chemical potentials are on average 0.24 eV higher than those that are used, and one element's may be many times that, which could shift a limit either way.", "p-type limit: not settled, since the atoms didn't settle around one form of interstitial H (+) and one form of H on C (+) and the whole cell rearranged around one form of H on S (+, spin 1), which might pin first. The structures that did settle put it at −0.34 eV or more, counted from the valence-band top into the gap. Only with the Fermi level at that value would interstitial H (+) cost nothing. This is with chemical potentials, counted from the elements at 0 K, of 0.00 eV for C, −0.32 eV for H, −2.56 eV for O, 0.00 eV for S and −0.83 eV for Br, in equilibrium with elemental C, elemental S, solid CH₄ from the Materials Project, solid (H₃O)Br·2H₂O from the Materials Project and solid H₂O from the Materials Project. By these energies the crystal can't form from H₂ and O₂ at 1000 K and 1 bar (−0.71 eV for H and −1.10 eV for O), so the growth that needs the least of those gases is taken, whether or not it is the best. For p-type doping it is usually the worst.", "In that growth, with the Fermi level at the valence-band top, the formation energies, in the order in which the donors would pin it, are 0.34 eV for interstitial H (+), 0.45 eV for H on O (+), 0.67 eV for the H vacancy (+), 2.54 eV for S on C (2+), 2.71 eV for the O vacancy (2+), 1.46 eV for S on H (+), 1.55 eV for Br on O (+), 3.18 eV for interstitial S (2+), 1.75 eV for interstitial Br (+), 1.75 eV for the O vacancy (+, spin 1/2), 1.98 eV for H on C (+), 2.16 eV for interstitial S (+, spin 1/2), 2.26 eV for O on H (+), 4.97 eV for C on O (2+), 7.83 eV for Br on C (3+), 5.95 eV for interstitial C (2+), 6.00 eV for Br on C (2+, spin 1/2), 3.22 eV for C on O (+, spin 3/2), 3.79 eV for H on S (+, spin 1), 4.61 eV for Br on C (+), 4.69 eV for C on H (+), 5.01 eV for interstitial C (+, spin 1/2), 5.32 eV for C on Br (+) and 8.63 eV for Br on S (+). Where a defect costs more at a greater charge, by these energies it never takes that charge with the Fermi level in the gap. For the S vacancy (2+), a lower form of interstitial S (2+), a lower form of C on H (+), a lower form of C on O (2+), H on C (3+), O on C (2+), a lower form of Br on C (+) and a lower form of Br on S (+) there is only a rough estimate from PBEsol, by which each would pin the Fermi level later. Interstitial H (+) has 1 O at 1.01 Å.", "n-type limit: not settled, since the whole cell rearranged around one form of Br on C (−), which might pin first. The structures that did settle put it at 1.30 eV or more, counted from the conduction-band bottom into the gap. With the Fermi level at that value, S on Br (−) costs nothing. This is with chemical potentials, counted from the elements at 0 K, of 0.00 eV for C, −0.32 eV for H, −2.67 eV for O, 0.00 eV for S and −0.50 eV for Br, in equilibrium with elemental C, elemental S, solid CH₄ from the Materials Project, solid (H₃O)Br·2H₂O from the Materials Project and solid (H₃O)Br from the Materials Project. By these energies the crystal can't form from H₂ and O₂ at 1000 K and 1 bar (−0.71 eV for H and −1.10 eV for O), so the growth that needs the least of those gases is taken, whether or not it is the best. For p-type doping it is usually the worst.", "In that growth, with the Fermi level at the conduction-band bottom, the formation energies, in the order in which the acceptors would pin it, are −1.30 eV for S on Br (−), −1.26 eV for H on S (−), −0.59 eV for H on C (−), −1.15 eV for the C vacancy (2−), −0.40 eV for O on Br (−), −0.29 eV for Br on O (−), −0.26 eV for the C vacancy (−, spin 1/2), −0.02 eV for the H vacancy (−), −0.02 eV for S on H (−), 0.05 eV for interstitial Br (−), 0.18 eV for interstitial H (−), 0.31 eV for O on H (−), 1.17 eV for C on S (2−), 1.21 eV for O on C (2−), 0.82 eV for O on C (−, spin 1/2), 0.83 eV for the O vacancy (−, spin 1/2), 1.69 eV for interstitial O (2−), 1.77 eV for H on C (2−, spin 1/2), 2.36 eV for the O vacancy (2−), 1.21 eV for C on S (−, spin 1/2), 2.42 eV for interstitial C (2−), 3.79 eV for H on C (3−), 1.27 eV for H on O (−), 1.36 eV for the Br vacancy (−), 1.45 eV for interstitial O (−, spin 1/2), 5.74 eV for C on H (3−), 1.93 eV for Br on C (−), 3.96 eV for C on H (2−, spin 1/2), 2.00 eV for interstitial C (−, spin 1/2), 4.22 eV for C on Br (2−, spin 1/2), 4.88 eV for C on O (2−), 10.81 eV for O on S (4−), 8.70 eV for Br on S (3−), 8.92 eV for O on S (3−, spin 1/2), 6.71 eV for O on S (2−), 3.56 eV for C on Br (−, spin 1), 7.29 eV for Br on S (2−, spin 1/2), 4.09 eV for C on O (−, spin 1/2), 4.67 eV for C on H (−), 5.66 eV for O on S (−, spin 1/2) and 6.95 eV for Br on S (−). Where a defect costs more at a greater charge, by these energies it never takes that charge with the Fermi level in the gap. For the C vacancy (4−), the S vacancy (2−), a lower form of interstitial C (2−), a lower form of interstitial O (2−), interstitial S (2−), a lower form of interstitial Br (−), a lower form of C on H (−), a lower form of H on O (−), H on S (3−), a lower form of O on S (2−), S on C (2−), Br on H (2−), a lower form of Br on O (−) and a lower form of Br on S (−) there is only a rough estimate from PBEsol, by which each would pin the Fermi level later. S on Br (−) has 1 C at 1.71 Å, where Br had 1 C at 1.89 Å.", "The C vacancy (2+), the C vacancy (+), the H vacancy (3+), the H vacancy (2+), the O vacancy (4+), the S vacancy (4+), the Br vacancy (+), the Br vacancy (3+), the Br vacancy (2+), interstitial C (4+), interstitial C (3+), interstitial H (3+), interstitial H (2+), interstitial O (2+), interstitial O (+), interstitial S (4+), interstitial S (3+), interstitial Br (3+), interstitial Br (2+), C on H (3+), C on H (2+), C on O (4+), C on S (2+), C on Br (3+), C on Br (2+), H on O (3+), H on O (2+), H on S (3+), H on S (2+), H on Br (2+), H on Br (+), O on C (4+), O on H (3+), O on H (2+), O on S (2+), O on S (+), O on Br (+), S on C (4+), S on C (+), S on C (3+), S on H (3+), S on H (2+), S on O (2+), S on O (+), S on Br (+), Br on C (4+), Br on H (2+), Br on H (+), Br on O (3+), Br on S (3+) and Br on S (2+) are left out, since each doesn't hold that charge here, and takes electrons from the valence band or from distant atoms. The H vacancy (3−), the H vacancy (2−), the O vacancy (4−), the O vacancy (3−), the S vacancy (4−), the Br vacancy (3−), the Br vacancy (2−), interstitial C (4−), interstitial C (3−), interstitial H (3−), interstitial H (2−), interstitial O (4−), interstitial O (3−), interstitial S (4−), interstitial S (3−), interstitial Br (3−), interstitial Br (2−), C on O (4−), C on O (3−), C on S (4−), C on S (3−), C on Br (3−), H on O (3−), H on O (2−), H on S (5−), H on S (4−), H on Br (2−), H on Br (−), O on C (4−), O on C (3−), O on H (3−), O on H (2−), O on S (6−), O on S (5−), O on Br (3−), O on Br (2−), S on C (4−), S on C (3−), S on H (3−), S on H (2−), S on O (2−), S on O (−), S on Br (3−), S on Br (2−), Br on C (3−), Br on C (2−), Br on H (4−), Br on H (3−), Br on O (3−), Br on O (2−) and Br on S (5−) are left out, since each doesn't hold that charge here, and gives electrons to the conduction band or to distant atoms. Whether a defect holds a charge was tested only in PBEsol or r²SCAN, so a state that is left out might be held with the Fermi level between r²SCAN's band edge and HSE06's. A hole or an electron in a wide orbital that is made of a band's own states is taken to move with that band's edge from r²SCAN to HSE06. The formation energies above include that change, which is 0.58 eV for the O vacancy (2+), 0.29 eV for the O vacancy (+, spin 1/2), 0.58 eV for interstitial S (2+), 0.29 eV for interstitial S (+, spin 1/2), 0.58 eV for C on O (2+), 0.29 eV for C on O (+, spin 3/2), 0.58 eV for C on Br (+), 0.29 eV for H on S (+, spin 1), 0.58 eV for O on H (+), 0.58 eV for S on C (2+), 1.16 eV for Br on C (3+), 0.58 eV for Br on C (2+, spin 1/2) and 0.71 eV for the O vacancy (2−)."]}, "run_times": {"this_property": ["Our DFT code, r²SCAN single point, 2 runs (74 atoms): 19 s (16 k-points) and 40 s (60 k-points) on 16 vCPUs (Intel Xeon).", "Our DFT code, r²SCAN single point with band energies, 3 runs (74 atoms): from 35 s (16 k-points, bands at 15 k-points) to 62 s (16 k-points, bands at 77 k-points) on 16 vCPUs (Intel Xeon), summing to 2.3 min.", "Our DFT code, HSE06 single point with band energies (74 atoms, 12 k-points, bands at 1 k-point): 4.8 min on 32 vCPUs (Intel Xeon).", "Our DFT code, r²SCAN DFPT Γ-point phonons, permittivity and Born charges with their ground state (74 atoms, 36 k-points, further k-points of its own for the field's response): 12 min on 16 vCPUs (Intel Xeon).", "pydefect, finite-size charge corrections, 597 runs: 2 to 4 s each on 4 vCPUs, summing to 24 min.", "Our DFT code, r²SCAN DFPT permittivity and Born charges with their ground state (74 atoms, 36 k-points, further k-points of its own for the field's response): 99 s on 16 vCPUs (Intel Xeon).", "Our DFT code, RPA@r²SCAN dielectric matrix at one q-point with its ground state (74 atoms, 2 k-points, 3,104 empty bands, 100 eV screening cutoff): 10 min on 16 vCPUs (Intel Xeon).", "Our DFT code, DD-RSH-CAM single point (74 atoms, 12 k-points): 6.4 min on 32 vCPUs (Intel Xeon).", "Our DFT code, DD-RSH-CAM's screened stand-in single point with band energies (74 atoms, 12 k-points, bands at 1 k-point): 6.7 min on 32 vCPUs (Intel Xeon).", "Its runs, timed or not, include those on the perfect crystal, and any on an element, but not those behind its hull of competing phases."]}}